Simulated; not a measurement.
{"formula": "LiHF2", "space_group": "R-3m", "property": "electric field gradients and quadrupole couplings", "method": {"name": "r²SCAN", "program": "dft", "known_error": "In our tests on 74 crystals, 83 quadrupole couplings of various elements lay typically 10% from the measured ones, and within 25% four times in five, though small ones can be far off."}, "notes": ["The gradients are for atoms at rest. Vzz is the tensor's principal value of largest size. A coupling is the size of eQVzz/h, for the isotope's tabulated quadrupole moment Q (Stone, IAEA, INDC(NDS)-0833, 2021).", "Our tests had no ²H.", "The remaining notes are on the crystal's structure and ground state.", "The gap of a halide in r²SCAN is typically 25 to 35% too narrow, by our tests."], "structure": {"cell": {"a": 2.959, "c": 13.106}, "sites": [["Li", "3a", 0, 0, 0], ["H", "3b", 0, 0, 0.5], ["F", "6c", 0, 0, 0.4134]], "relaxed_in": "r²SCAN", "starting_structure": "a calculated one from the Materials Project"}, "values": {"sites": {"Li": {"Vzz_1e21_V_per_m2": 0.0}, "H": {"Vzz_1e21_V_per_m2": 0.87, "asymmetry": 0.0, "isotope": "2H", "quadrupole_coupling_size_MHz": 0.06, "highest_NQR_line_MHz": 0.045}, "F": {"Vzz_1e21_V_per_m2": 10.4, "asymmetry": 0.0}}}, "ground_state": {"method": "r²SCAN", "program": "dft", "energy_above_hull_meV_per_atom": 0, "magnetic_order": "none"}, "notes_on_the_results": {"notes": ["At Li, Vzz is under 0.005 in size, and is counted as zero."]}, "run_times": {"this_property": ["r²SCAN single point with electric field gradients (4 atoms, 1,323 k-points): 3 s on 4 vCPUs (AMD EPYC)."]}}